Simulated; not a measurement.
{"formula": "GeSe2", "space_group": "I-42d", "property": "a dopant's or impurity's charge states, levels and formation energy", "of": {"defect": "interstitial Pt"}, "series": ["Guests between the atoms in GeSe2 (I-42d)", "Pt between the atoms in different crystals"], "results": {"r²SCAN+rVV10": {"method": {"name": "r²SCAN+rVV10 supercell at one k-point, searched from several starting structures in PBEsol, corrected for its size, and set against HSE06's band edges, with the energies of the states that are stable or nearly so from a larger supercell of 96 atoms", "program": "VASP 6.6.1 for the supercells and the alignment of the band edges, and our DFT code for the host's permittivities, gap in HSE06 and competing phases, with our own scripts for the search, the relaxations and the size correction", "known_error": "As it's run here, against 10 measured levels of interstitials (all in Si or Ge), this method was 0.08 eV off on average, or 7% of the gap (18% at worst), where guessing mid-gap is 27% off. Any that it didn't find in the gap (2) count as at its edge. That passed our mark. As it's run here, against 33 measured levels of 4d and 5d metals on a site (21 in Si or Ge), this method was 0.18 eV off on average, or 14% of the gap (35% at worst), and mostly too high, where guessing mid-gap is 26% off. Any that it didn't find in the gap (5) count as at its edge. That passed our mark. The tests of the method as it's run here weren't blind: the calculation, and our rules for which values count, were refined after results on those cases had been seen, though nothing was fitted to them. Formation energies were checked only for 8 interstitial 3d metals in Si, and were 0.43 eV (16%) from measured ones on average, and mostly too low.", "formation_energies": "They are VASP's, all raised by 0.02 eV, which is our DFT code's difference from it on single points at a charge of 0, each with its own elements. That is because VASP's PAW files here are lighter."}, "values": {"host_band_gap_in_HSE06_eV": 2.38, "stable_charges": [2, 1, 0, -2], "further_charges_may_be_stable": true, "transition_levels": [{"charges": "+2/+1", "above_valence_band_eV": 0.36, "below_conduction_band_eV": 2.02}, {"charges": "+1/0", "above_valence_band_eV": 0.62, "below_conduction_band_eV": 1.75}, {"charges": "0/-2", "above_valence_band_eV": 1.77, "below_conduction_band_eV": 0.6}], "formation_energy_with_fermi_level_at_valence_band_top_eV": {"+2": 0.91, "+1": 1.27, "0": 1.89, "-1": 3.77, "-2": 5.44, "-3": 7.91}, "formation_energy_with_fermi_level_in_mid_gap_eV": 1.89, "growth_for_these_energies": {"favours_the_defect": "most", "chemical_potentials_from_elements_at_0_K_eV": {"Pt": -1.09}, "in_equilibrium_with": ["solid PtSe₂ from the Materials Project", "solid PtGeSe from the Materials Project"]}, "unpaired_electrons": {"+2": 0, "+1": 1, "0": 0, "-2": 0}, "capture_of_a_carrier": {"charge_before": -2, "captures": "hole", "zero_phonon_line_eV": 1.67, "relaxation_energy_eV": 0.45, "mean_phonon_energy_meV": 17, "huang_rhys_factor": 26.3, "classical_barrier_to_nonradiative_capture_eV": 0.83, "emission_peak_if_radiative_eV": 1.22, "emission_width_at_300_K_eV": 0.37}}, "bader_charges": {"method": "Bader's partition of r²SCAN+rVV10's density in our DFT code, on VASP's structures and spins, in units of e. They are usually much smaller than formal charges.", "by_the_cell's_charge": {"+2": {"guest": 0.06, "nearest_neighbours": [{"element": "Se", "count": 4, "mean_charge": -0.33, "in_the_perfect_crystal": -0.5}]}, "+1": {"guest": -0.04, "nearest_neighbours": [{"element": "Se", "count": 4, "mean_charge": -0.37, "in_the_perfect_crystal": -0.5}]}, "0": {"guest": -0.17, "nearest_neighbours": [{"element": "Ge", "count": 1, "mean_charge": 0.96, "in_the_perfect_crystal": 1.01}, {"element": "Se", "count": 3, "mean_charge": -0.39, "in_the_perfect_crystal": -0.5}]}, "−2": {"guest": -0.19, "nearest_neighbours": [{"element": "Ge", "count": 1, "mean_charge": 0.88, "in_the_perfect_crystal": 1.01}, {"element": "Se", "count": 3, "mean_charge": -0.41, "in_the_perfect_crystal": -0.5}]}}}, "second_code": {"method": "Our DFT code repeated the stable states in r²SCAN+rVV10 as single points on VASP's structures and spins, with its own PAW files and its own energies of the elements. It then searched each for a lower electronic state, with the spin free and the atoms held. The structures, the band edges, any change in a larger supercell and any hydrogen-like estimate are taken from the first calculation, so those aren't checked.", "levels_above_valence_band": {"(+2/+1)": {"VASP_eV": 0.36, "dft_eV": 0.36, "difference_as_percent_of_the_gap": 0.2}, "(+1/0)": {"VASP_eV": 0.62, "dft_eV": 0.61, "difference_as_percent_of_the_gap": -0.3}, "(0/−2)": {"VASP_eV": 1.77, "dft_eV": 1.77, "difference_as_percent_of_the_gap": -0.1}}, "formation_energy_from_the_elements_in_mid_gap": {"VASP_eV": 0.78, "dft_eV": 0.8, "difference_as_percent": 2.8}, "search_by_charge": {"+2": "It found no state more than 0.05 eV lower.", "+1": "It found no state more than 0.05 eV lower.", "0": "It found no state more than 0.05 eV lower.", "−2": "It found no state more than 0.05 eV lower."}}, "g0w0": {"method": "Our DFT code ran G₀W₀ from r²SCAN, without spin–orbit coupling, on the host's own cell, with a k-mesh of 4×4×4, and on the defect's closed shells, with the supercell's 48 sites and one k-point. A closed shell's quasiparticle gives the level with the atoms held, and our own code corrects that for the cell's size, taking its charge as a point. VASP's energy of the relaxation that follows is added where an electron leaves, and subtracted where one arrives. A level that takes several electrons at once is the mean of its steps. These levels weren't converged in the cell's size or checked against measurements, and a d or f level can depend strongly on the functional from which G₀W₀ starts.", "host's_gap_eV": 2.69, "levels": {"(+2/+1)": {"r²SCAN+rVV10's_level_as_percent_of_HSE06's_gap": 15, "G₀W₀'s_level_above_its_valence_band_eV": 0.39, "as_percent_of_its_gap": 14, "steps": [{"from_charge": 2, "to_charge": 1, "G₀W₀'s_level_with_the_atoms_held_eV": 0.67, "r²SCAN+rVV10's_relaxation_energy_eV": 0.23, "change_in_a_larger_supercell_eV": -0.05}]}, "(+1/0)": {"r²SCAN+rVV10's_level_as_percent_of_HSE06's_gap": 26, "G₀W₀'s_level_above_its_valence_band_eV": 0.66, "as_percent_of_its_gap": 24, "steps": [{"from_charge": 0, "to_charge": 1, "G₀W₀'s_level_with_the_atoms_held_eV": 0.19, "r²SCAN+rVV10's_relaxation_energy_eV": 0.47}]}}}}, "HSE06": {"method": {"name": "HSE06 supercell at one k-point, with the atoms relaxed from where r²SCAN+rVV10 left them after a search in PBEsol, and corrected for its size, with r²SCAN+rVV10's changes of energy in a larger supercell of 96 atoms", "program": "Our DFT code, after the semilocal runs in VASP 6.6.1, with our own scripts for the search, the relaxations and the size correction", "known_error": "As it's run here, against 9 measured levels of interstitials (all in Si or Ge), this method was 0.13 eV off on average, or 12% of the gap (28% at worst), where guessing mid-gap is 26% off. Any that it didn't find in the gap (2) count as at its edge. That missed our pass mark, since it lacked over a fifth of the levels. It gave no value for 1 more. As it's run here, against 33 measured levels of 4d and 5d metals on a site (21 in Si or Ge), this method was 0.12 eV off on average, or 10% of the gap (32% at worst), and mostly too high, where guessing mid-gap is 26% off. Any that it didn't find in the gap (6) count as at its edge. That passed our mark. The tests of the method as it's run here weren't blind: the calculation, and our rules for which values count, were refined after results on those cases had been seen, though nothing was fitted to them."}, "values": {"host_band_gap_eV": 2.45, "stable_charges": [2, 1, 0, -2], "further_charges_may_be_stable": true, "transition_levels": [{"charges": "+2/+1", "above_valence_band_eV": 0.31, "below_conduction_band_eV": 2.13}, {"charges": "+1/0", "above_valence_band_eV": 0.72, "below_conduction_band_eV": 1.73}, {"charges": "0/-2", "above_valence_band_eV": 1.89, "below_conduction_band_eV": 0.55}]}}, "DD-RSH-CAM": {"method": {"name": "DD-RSH-CAM supercell at one k-point, with the atoms relaxed from where r²SCAN+rVV10 left them after a search in PBEsol, and corrected for its size, with r²SCAN+rVV10's changes of energy in a larger supercell of 96 atoms", "program": "Our DFT code, after the semilocal runs in VASP 6.6.1, with our own scripts for the search, the relaxations and the size correction", "known_error": "As it's run here, against 9 measured levels of interstitials (all in Si or Ge), this method was 0.23 eV off on average, or 20% of the gap (54% at worst), and mostly too high, where guessing mid-gap is 26% off. Any that it didn't find in the gap (2) count as at its edge. That missed our pass mark, since it lacked over a fifth of the levels. It gave no value for 1 more. As it's run here, against 31 measured levels of 4d and 5d metals on a site (21 in Si or Ge), this method was 0.17 eV off on average, or 13% of the gap (32% at worst), and mostly too high, where guessing mid-gap is 25% off. Any that it didn't find in the gap (6) count as at its edge. That passed our mark. It gave no value for 2 more. The tests of the method as it's run here weren't blind: the calculation, and our rules for which values count, were refined after results on those cases had been seen, though nothing was fitted to them."}, "values": {"host_band_gap_eV": 2.85, "stable_charges": null, "transition_levels": [{"charges": "+2/+1", "above_valence_band_eV": 0.4, "below_conduction_band_eV": 2.45}, {"charges": "+1/0", "above_valence_band_eV": 1.02, "below_conduction_band_eV": 1.83}, {"charges": "0/-2", "above_valence_band_eV": 2.16, "below_conduction_band_eV": 0.69}, {"charges": "-2/-4", "above_valence_band_eV": null, "below_conduction_band_eV": null}]}}}, "agreement": "The functionals r²SCAN+rVV10 and HSE06 agree that this defect can turn positive (a donor level) or negative (an acceptor level), and that it is stable at a charge of +2, +1, 0 and −2. A level counts here however deep it is, and needn't dope the crystal. Further charges may be stable in each. The defect has no settled list of charges in DD-RSH-CAM. Of the levels that can be compared, (+1/0) differs most: r²SCAN+rVV10, HSE06 and DD-RSH-CAM put it 26%, 29% and 36% of the way up their gaps, and differ by 10% of the gap. Levels that aren't settled in DD-RSH-CAM are left out of this comparison, and may differ more. These results aren't independent: the hybrids start from r²SCAN+rVV10's structures and spins, or from each other's, and try no other charge, and r²SCAN+rVV10 takes HSE06's band edges.", "formation_energy_from_the_elements_in_mid_gap": {"about": "The guest comes from its element at 0 K, and any atom that it replaces returns to its own, so no compound limits their chemical potentials. The Fermi level is in the middle of HSE06's gap, and each method has its own lowest charge there. The elements have r²SCAN's structures and magnetic orders in each method, but for weak moments and moves worth under 0.05 eV, and any change that r²SCAN found in a larger supercell is added in each. Unless it's noted otherwise, the r²SCAN and rev-vdW-DF2 values are VASP's, shifted by our DFT code's difference from it on single points in r²SCAN. The HSE06 value comes from the same code and supercells as its levels, with no dispersion forces. The rev-vdW-DF2 value comes from single points in VASP on r²SCAN's structures and spins, at each charge within 0.5 eV of the lowest in r²SCAN. HSE06's and rev-vdW-DF2's formation energies haven't been checked against measurements. HSE06's value rests on elemental Pt, and a hybrid is poorly suited to a metal with partly filled d bands.", "r²SCAN+rVV10": {"program": "VASP, shifted towards our DFT code", "charge": 0, "energy_eV": 0.8}, "HSE06": {"program": "our DFT code", "charge": 0, "energy_eV": 0.58, "by_charge_with_fermi_level_at_valence_band_top_eV": {"+2": -0.45, "+1": -0.13, "0": 0.58, "−2": 4.37}}, "rev-vdW-DF2": {"program": "VASP, shifted towards our DFT code", "charge": 0, "energy_eV": 0.55}, "agreement": {"on_the_sign": "they agree", "spread_eV": 0.25, "spread_as_percent_of_the_mean_size": 39}}, "explaining_quantities": {"about": "These are for the first supercell, and the charges that came out stable, except those whose energy is only an estimate. Each functional relaxes from the last one's structure, and stops once it's predicted to gain under 8 meV more (16 in r²SCAN, after its first step), so distances may be a few hundredths of an Å off its own minimum, or still the last one's. One k-point can split bonds that should be equal, by as much as 6% for a soft centre in a narrow gap, and so a splitting of that size doesn't show a real distortion. A guest's move off its site may be false too. Orbitals are Kohn–Sham ones at the supercell's one k-point, which misses the band edges, and count from that functional's own valence-band top with no correction for the cell's charge, so they aren't transition levels. The nearest atoms needn't all be bonded.", "host_band_edges_on_r²SCAN+rVV10's_structure_with_the_mean_potentials_aligned": {"r²SCAN+rVV10": {"valence_band_top_eV": 0.0, "conduction_band_bottom_eV": 1.8}, "HSE06": {"valence_band_top_eV": -0.28, "conduction_band_bottom_eV": 2.09}}, "host_static_permittivity_in_r²SCAN_principal_values": [9.4, 9.4, 10.5], "r²SCAN+rVV10": {"moments_and_shares": "within VASP's atomic spheres", "by_charge": {"+2": {"nearest_atoms_Å": {"Se": [2.44, 2.45, 2.46, 2.46]}, "largest_move_of_a_host_atom_Å": 0.21, "the_cell's_moment_μB": 0, "highest_filled_orbital": {"eV": -0.11, "percent_on_the_guest": 10}, "lowest_empty_orbital": {"eV": 0.65, "percent_on_the_guest": 47}}, "+1": {"nearest_atoms_Å": {"Se": [2.47, 2.48, 2.48, 2.49]}, "largest_move_of_a_host_atom_Å": 0.15, "the_cell's_moment_μB": 1, "moment_on_the_guest_μB": 0.47, "highest_filled_orbital": {"eV": 0.42, "percent_on_the_guest": 45}, "lowest_empty_orbital": {"eV": 1.03, "percent_on_the_guest": 56}}, "0": {"nearest_atoms_Å": {"Se": [2.38, 2.48, 2.72], "Ge": [2.42]}, "largest_move_of_a_host_atom_Å": 0.97, "the_cell's_moment_μB": 0, "highest_filled_orbital": {"eV": 0.11, "percent_on_the_guest": 17}, "lowest_empty_orbital": {"eV": 1.77, "percent_on_the_guest": 15}}, "-2": {"nearest_atoms_Å": {"Ge": [2.4], "Se": [2.41, 2.43, 2.53]}, "largest_move_of_a_host_atom_Å": 0.97, "the_cell's_moment_μB": 0, "highest_filled_orbital": {"eV": 0.66, "percent_on_the_guest": 7}, "lowest_empty_orbital": {"eV": 1.91, "percent_on_the_guest": 6}}}}, "HSE06": {"moments_and_shares": "Hirshfeld's and Voronoi's, in our DFT code", "by_charge": {"+2": {"nearest_atoms_Å": {"Se": [2.44, 2.45, 2.46, 2.46]}, "largest_move_of_a_host_atom_Å": 0.21, "the_cell's_moment_μB": 0, "highest_filled_orbital": {"eV": -0.16, "percent_on_the_guest": 4}, "lowest_empty_orbital": {"eV": 1.22, "percent_on_the_guest": 37}}, "+1": {"nearest_atoms_Å": {"Se": [2.47, 2.48, 2.49, 2.5]}, "largest_move_of_a_host_atom_Å": 0.14, "the_cell's_moment_μB": 1, "moment_on_the_guest_μB": 0.55, "highest_filled_orbital": {"eV": 0.35, "percent_on_the_guest": 32}, "lowest_empty_orbital": {"eV": 1.74, "percent_on_the_guest": 46}}, "0": {"nearest_atoms_Å": {"Se": [2.38, 2.47, 2.73], "Ge": [2.41]}, "largest_move_of_a_host_atom_Å": 0.96, "the_cell's_moment_μB": 0, "highest_filled_orbital": {"eV": 0.11, "percent_on_the_guest": 10}, "lowest_empty_orbital": {"eV": 2.4, "percent_on_the_guest": 11}}, "-2": {"nearest_atoms_Å": {"Ge": [2.4], "Se": [2.4, 2.43, 2.5]}, "largest_move_of_a_host_atom_Å": 0.95, "the_cell's_moment_μB": 0, "highest_filled_orbital": {"eV": 0.77, "percent_on_the_guest": 4}, "lowest_empty_orbital": {"eV": 2.54, "percent_on_the_guest": 4}}}}, "DD-RSH-CAM": {"moments_and_shares": "Hirshfeld's and Voronoi's, in our DFT code", "by_charge": {"+2": {"is_settled": false, "nearest_atoms_Å": {"Se": [2.43, 2.44, 2.46, 2.46]}, "largest_move_of_a_host_atom_Å": 0.21, "the_cell's_moment_μB": 0, "highest_filled_orbital": {"eV": -0.17, "percent_on_the_guest": 3}, "lowest_empty_orbital": {"eV": 1.58, "percent_on_the_guest": 37}}, "+1": {"is_settled": false, "nearest_atoms_Å": {"Se": [2.49, 2.5, 2.51, 2.52]}, "largest_move_of_a_host_atom_Å": 0.15, "the_cell's_moment_μB": 1, "moment_on_the_guest_μB": 0.61, "highest_filled_orbital": {"eV": 0.21, "percent_on_the_guest": 26}, "lowest_empty_orbital": {"eV": 2.31, "percent_on_the_guest": 47}}, "0": {"is_settled": false, "nearest_atoms_Å": {"Se": [2.38, 2.48, 2.75], "Ge": [2.41]}, "largest_move_of_a_host_atom_Å": 0.95, "the_cell's_moment_μB": 0, "highest_filled_orbital": {"eV": 0.12, "percent_on_the_guest": 8}, "lowest_empty_orbital": {"eV": 2.83, "percent_on_the_guest": 11}}, "-2": {"is_settled": false, "nearest_atoms_Å": {"Ge": [2.39], "Se": [2.4, 2.44, 2.51]}, "largest_move_of_a_host_atom_Å": 0.94, "the_cell's_moment_μB": 0, "highest_filled_orbital": {"eV": 0.87, "percent_on_the_guest": 4}, "lowest_empty_orbital": {"eV": 2.98, "percent_on_the_guest": 4}}, "-4": {"is_settled": false, "nearest_atoms_Å": {"Ge": [2.38], "Se": [2.4, 2.4, 2.5]}, "largest_move_of_a_host_atom_Å": 1.09, "the_cell's_moment_μB": 0, "highest_filled_orbital": {"eV": 0.87, "percent_on_the_guest": 4}, "lowest_empty_orbital": {"eV": 2.98, "percent_on_the_guest": 3}}}}}, "structure": {"host": {"relaxed_in": "r²SCAN+rVV10", "relaxed_by": "our DFT code", "cell": {"a": 5.793, "c": 9.642}, "sites": [["Ge", "4a", 0, 0, 0], ["Se", "8d", 0.2477, 0.25, 0.125]], "starting_structure": "a calculated one from the Materials Project"}, "defect_in_r²SCAN+rVV10": {"supercell_vectors_Å": [[-11.586, 0.0, 0.0], [0.0, -11.586, 0.0], [-5.793, -5.793, 9.642]], "the_16_nearest_atoms_from_the_guest_by_charge_Å": {"+2": [["Se", 1.55, -1.51, -1.11], ["Se", 1.49, 1.56, 1.16], ["Se", -1.51, -1.55, 1.18], ["Se", -1.57, 1.51, -1.14], ["Ge", -0.04, -2.92, -2.39], ["Ge", 0.01, 2.92, -2.42], ["Ge", -2.91, 0.06, 2.44], ["Ge", 2.91, -0.02, 2.44], ["Se", -1.46, -1.41, -3.52], ["Se", 1.44, 1.42, -3.54], ["Se", 1.4, -1.43, 3.57], ["Se", -1.42, 1.48, 3.59], ["Ge", 2.96, 3.01, -0.1], ["Ge", -3.01, -2.98, -0.08], ["Ge", 2.98, -3.01, 0.17], ["Ge", -3.0, 3.0, 0.12]], "+1": [["Se", 1.56, -1.46, -1.24], ["Se", 1.44, 1.55, 1.3], ["Se", -1.57, 1.44, -1.28], ["Se", -1.44, -1.56, 1.31], ["Ge", -0.01, -2.89, -2.43], ["Ge", 0.0, 2.88, -2.46], ["Ge", -2.87, 0.03, 2.48], ["Ge", 2.88, -0.01, 2.48], ["Ge", 2.91, 2.93, -0.03], ["Se", -1.45, -1.42, -3.6], ["Ge", -2.94, -2.93, -0.01], ["Ge", -2.93, 2.94, 0.04], ["Ge", 2.93, -2.94, 0.09], ["Se", 1.45, 1.42, -3.63], ["Se", 1.42, -1.44, 3.67], ["Se", -1.42, 1.47, 3.66]], "0": [["Se", -0.28, 1.94, -1.35], ["Ge", -1.59, -0.65, -1.7], ["Se", -0.54, -1.79, 1.64], ["Se", 2.1, 1.04, 1.38], ["Se", 2.5, -1.88, -0.93], ["Ge", -1.82, 2.84, 0.21], ["Se", -3.23, 1.21, 1.25], ["Ge", 0.87, 2.65, 2.73], ["Ge", -1.97, -3.35, 0.42], ["Se", -0.44, -2.01, -3.34], ["Se", -3.37, -2.03, -0.88], ["Se", -0.48, 1.11, 3.93], ["Se", 2.4, 0.95, -3.4], ["Se", -3.03, 0.89, -2.99], ["Ge", 1.12, -3.21, 2.78], ["Ge", 3.69, 2.46, 0.13]], "-2": [["Ge", -1.5, -0.67, -1.75], ["Se", -0.1, 2.0, -1.35], ["Se", -0.39, -1.78, 1.6], ["Se", 2.01, 0.91, 1.24], ["Ge", -1.59, 2.91, 0.21], ["Se", 2.83, -1.78, -0.91], ["Se", -2.91, 1.31, 1.36], ["Ge", 1.03, 2.52, 2.66], ["Ge", -1.8, -3.38, 0.38], ["Se", -0.19, -1.95, -3.36], ["Se", -3.25, -2.13, -0.95], ["Se", -2.81, 0.89, -3.1], ["Se", 2.67, 1.1, -3.19], ["Se", -0.33, 1.22, 4.13], ["Ge", 1.35, -3.16, 2.72], ["Ge", 1.26, -0.41, -4.38]]}}}, "notes": {"on all the methods": ["Charges from +4 to −4 were calculated, in a supercell of 48 atoms whose images lie 11.6 Å apart. There, at one mean-value k-point, away from Γ, VASP relaxed 240 defect structures with PBEsol, and then, with r²SCAN+rVV10, the best at each charge that the defect held. A relaxation stops, often at its first step in the second functional, once it is predicted to gain under 4 meV more in the first or 8 meV in the second (16 after its first step), and that gain is counted. One that runs out of steps may have up to 50 meV left. The size correction (after Kumagai and Oba) uses a static permittivity of 9.4 to 10.5 by axis. Of the structures in PBEsol, 168 began from random places, at charges of +2, +1, 0, −1, −2, −3 and −4, and 17 of these came to no usable end. An earlier best structure at each such charge was also relaxed further in PBEsol, towards a tolerance of 0.2 meV. Where PBEsol left other forms near the best there, the lowest few were relaxed in r²SCAN+rVV10 too. Last, seven in PBEsol began from the best structure of a nearby charge. That stage, with its finds carried to nearby charges, lowered the first supercell's own state by 0.45 eV at 0, 0.85 eV at −1, 1.06 eV at −2, 0.81 eV at −3 and 0.56 eV at −4.", "Only its likeliest places and some random ones were calculated, so a lower one may have been missed.", "A guest that takes a host atom's site, and leaves that atom between the others, can count as this defect too, but the search often misses such forms. The values aren't compared with those of the two as separate defects, which may cost less.", "Only the nearest neighbours are listed, so longer bonds may be left out.", "Every value leaves out spin–orbit coupling, which in r²SCAN+rVV10 narrows the host's gap by 0.06 eV (4%). It is strong in the 5d shell of Pt, so any level or spin that involves that shell is less sure.", "The host was relaxed with its symmetry kept. On a coarser k-mesh that both codes took, VASP's gap with the supercell's PAW files differs from our DFT code's in HSE06 by +0.000 eV (+0.0%), and in DD-RSH-CAM by −0.019 eV (−0.7%).", "DD-RSH-CAM's share of exact exchange comes from the electronic permittivity in r²SCAN, and wasn't made self-consistent. Fitted to the screening in the random-phase approximation on r²SCAN's bands, its inverse range is 1.19 Å⁻¹.", "The search can still miss a lower structure. In 91 settled defects of a random sample, twelve further random starting structures at each charge that they held lowered the least energy at some Fermi level by over 0.1 eV in 11, in r²SCAN's first supercell. The median of those falls was 0.4 eV (17% of the gap), and the largest 1.9 eV. Counting unstable charges too, 27 of 424 states fell by over 0.1 eV. This record's search had one more round than was tested there, and how often that still misses a structure wasn't measured.", "At a charge of 0, the search's last stage replaced its earlier state, for a gain of under 0.5 eV. That earlier state could still be the lower in a larger supercell or a hybrid.", "To scale any error here, 0.1 eV is 4.2% of this crystal's gap in HSE06. The tests and other runs of ours that the methods' notes cite mostly used earlier builds of the programs."], "on r²SCAN+rVV10": ["Aligned by the mean electrostatic potential, HSE06's valence-band top lies 0.28 eV below r²SCAN+rVV10's, and its conduction-band bottom 0.29 eV above r²SCAN+rVV10's, whose gap is 1.80 eV with the supercell's settings. Unless it is said below, a deep level stays put while those edges move, so its depth changes by that edge's shift.", "With r²SCAN+rVV10, VASP also relaxed the states that are stable or nearly so in a larger supercell, of 96 atoms whose images lie 15.1 Å apart, and corrected them likewise. That changed their energies by +0.07 eV at +2, +0.02 eV at +1, +0.02 eV at 0, +0.05 eV at −1, +0.04 eV at −2, +0.10 eV at −3 and +0.22 eV at −4. The results include those changes, while the structures and the relaxation that follows a capture are the first cell's. Any other charge takes the change of the nearest one that was repeated. Counting from the valence-band top, the first cell alone gave (+2/+1) at 0.41 eV; (+1/0) at 0.62 eV; (0/−2) at 1.76 eV; (−2/−4) at 2.34 eV.", "The level (0/−2) takes more than one electron at once (negative U), and there the charge −1 lies 0.10 eV higher.", "At a charge of +2, it has 4 Se at 2.45 Å. At a charge of +1, with one unpaired electron and 60% of the atoms' spin on one Pt, it has 4 Se at 2.47 to 2.49 Å. At a charge of 0, it has 3 Se at 2.38 to 2.72 Å and 1 Ge at 2.42 Å, and one Se atom has moved 1.0 Å away from it. At a charge of −2, it has 1 Ge at 2.40 Å and 3 Se at 2.41 to 2.53 Å, and 2 Se atoms have moved 0.8 to 1.0 Å off their sites.", "At a charge of −4 it or the atoms near it can rearrange, but the best such structure that was found misses being stable by 0.11 eV where it comes nearest: it has 1 Ge at 2.38 Å and 3 Se at 2.40 to 2.52 Å, and 2 Se atoms have moved 1.0 to 1.1 Å off their sites.", "From its element at 0 K, whatever else that would form, it costs 1.09 eV less.", "At a charge of −2 the defect can capture a hole from the valence-band top, which frees 1.67 eV. The atoms then move, by 6.7 amu^½ Å in mass-weighted distance, and give 0.45 eV to phonons, so the emission peaks at 1.22 eV. Of that relaxation, 0.06 eV is the correction for the cell's size, mostly for the ions' polarisation beyond it. The motion and its forces are only those within the cell. By the forces that set off that motion, the phonons' mean energy is 17 meV, and so the Huang–Rhys factor is 26. That makes the band 0.21 eV wide at half its height in the cold, and 0.37 eV at 300 K. The two states' parabolas cross 0.83 eV up, which is the classical barrier to capture without light. Any error in HSE06's gap passes into these energies. This capture is at the level (−1/−2), 1.67 eV above the valence-band top and 0.70 eV below the conduction-band bottom. That isn't among the levels above, since the state at a charge of −1 misses being stable by 0.10 eV where it comes nearest. In that state, with one unpaired electron and 61% of the atoms' spin on one Ge and two Se, it has 3 Se at 2.40 to 2.59 Å and 1 Ge at 2.41 Å, and one Se atom has moved 1.0 Å away from it. Stiff modes rule the phonons' mean energy, so the Huang–Rhys factor is a lower bound. This isn't the light of a transition within Pt's own d or f shells, which wasn't calculated. In our tests of an earlier version of this method in GaN, emission peaks were 0.15 to 0.9 eV too low, or 4 to 26% of its gap.", "At a charge of −2 and −4 at least one starting structure didn't settle, or moved atoms too far out for this cell, and is left out. Where Pt has a partly filled d or f shell, its levels are less sure, since r²SCAN misplaces such a shell. At a charge of −4 the search's last stage found a form 0.2 eV lower in PBEsol. It isn't counted, since it moved atoms too far out for this cell, may have distorted the crystal as a whole, or didn't settle in r²SCAN+rVV10, so such a state isn't ruled out, and the energy and levels at that charge may be off by as much.", "These numbers aren't settled, and are only for information. With the Fermi level at the valence-band top, the formation energy came out at 3.06 eV at a charge of +4 and 10.30 eV at −4.", "With the Fermi level at the valence-band top, the formation energy is 1.92 eV at a charge of +3. By these runs that charge is never stable, and in a larger cell the defect may not keep it.", "The chemical potentials rest on energies at 0 K in r²SCAN+rVV10, by our DFT code, of the elements, the host and any competing phases, each relaxed within its symmetry and searched for lower magnetic states in small cells. Those phases were picked from lists of known and predicted crystals by earlier calculations and learned potentials' estimates, so one may have been missed. Unmeasured cells that seem to be only the host with a little of the guest weren't counted."], "on HSE06": ["Our DFT code then relaxed the perfect cell and nine of the defect's structures in HSE06, on the same lattice but without dispersion forces. The perfect cell's atoms moved by up to 0.02 Å, which gained 0.05 eV, and the defect's structures were given the same moves beforehand. The valence-band top and the gap of 2.44 eV are HSE06's by our DFT code for the crystal's own cell, whose atoms were relaxed likewise, but on a k-mesh and with its symmetry kept. That widened the gap by 0.07 eV.", "At each structure's end our DFT code searched for a lower electronic state, with the net spin free. The atoms were held in that search, so it can miss a state that is lower only once they have moved. For the states that count it found none more than 0.03 eV lower.", "With r²SCAN+rVV10, VASP also relaxed the states that are stable or nearly so in a larger supercell, of 96 atoms whose images lie 15.1 Å apart, and corrected them likewise. That changed their energies by +0.07 eV at +2, +0.02 eV at +1, +0.02 eV at 0, +0.05 eV at −1, +0.04 eV at −2, +0.10 eV at −3 and +0.22 eV at −4. HSE06 wasn't run in that cell, and its energies at those charges are given the same changes. Any other charge takes the change of the nearest one that was repeated.", "As the Fermi level rises through the gap, the defect's charge goes from +2 to +1, then 0, then −2. (+2/+1) lies 0.31 eV above the valence-band top and 2.13 eV below the conduction-band bottom. (+1/0) lies 0.72 eV above the valence-band top and 1.73 eV below the conduction-band bottom. (0/−2) lies 1.89 eV above the valence-band top and 0.55 eV below the conduction-band bottom. It takes more than one electron at once (negative U), and there the charge −1 lies 0.16 eV higher.", "Counting from the valence-band top, the study from r²SCAN+rVV10's energies, in HSE06's gap of 2.38 eV on r²SCAN's structure, has (+2/+1) at 0.36 eV; (+1/0) at 0.62 eV; (0/−2) at 1.77 eV.", "At a charge of +2, it has 4 Se at 2.45 Å. At a charge of +1, with one unpaired electron and 54% of the atoms' spin on one Pt, it has 4 Se at 2.47 to 2.50 Å. At a charge of 0, it has 3 Se at 2.38 to 2.73 Å and 1 Ge at 2.41 Å, and one Se atom has moved 1.0 Å away from it. At a charge of −2, it has 1 Ge at 2.40 Å and 3 Se at 2.40 to 2.50 Å, and 2 Se atoms have moved 0.9 to 1.0 Å off their sites.", "At a charge of −4 it can rearrange, but the best such structure that was found misses being stable by 0.14 eV where it comes nearest: it has 1 Ge at 2.39 Å and 3 Se at 2.40 to 2.49 Å, and 2 Se atoms have moved 1.0 to 1.1 Å off their sites.", "The defect's own relaxation in HSE06 gained 0.12 eV at +4, 0.05 eV at +3, 0.02 eV at +2, 0.02 eV at +1, 0.03 eV at 0, 0.02 eV at −1, 0.03 eV at −2, 0.03 eV at −3 and 0.03 eV at −4.", "At a charge of +1 the defect can capture an electron from the conduction-band bottom, which frees 1.73 eV. Its luminescence isn't settled, since in one parabola the forces would account for under half of the relaxation within the cell (as where a bond forms or breaks, or more rarely where one k-point sets the two states' unlike orientations apart in energy). The atoms then move, by 21.4 amu^½ Å in mass-weighted distance. Any error in HSE06's gap passes into these energies.", "At a charge of −2 and −4 at least one starting structure didn't settle, or moved atoms too far out for this cell, and is left out. Where Pt has a partly filled d or f shell, its levels are less sure, since its starting structures and spins come from semilocal functionals, and a hybrid too can misplace such a shell. At a charge of −4 the search's last stage found a form 0.2 eV lower in PBEsol. It isn't counted, since it moved atoms too far out for this cell, may have distorted the crystal as a whole, or didn't settle in r²SCAN+rVV10, so such a state isn't ruled out, and the energy and levels at that charge may be off by as much.", "HSE06 often makes so wide a gap too narrow, by a few tenths of an eV or, in the widest, by over 2 eV, so levels may lie further from one edge or both than is given, and one just inside the true gap may be missed."], "on DD-RSH-CAM": ["Our DFT code then relaxed the perfect cell and nine of the defect's structures in DD-RSH-CAM, on the same lattice but without dispersion forces. The perfect cell's atoms moved by up to 0.02 Å, which gained 0.07 eV, and the defect's structures were given the same moves beforehand. The valence-band top and the gap of 2.85 eV are DD-RSH-CAM's by our DFT code for the crystal's own cell, whose atoms were relaxed likewise, but on a k-mesh and with its symmetry kept. That widened the gap by 0.09 eV. DD-RSH-CAM's share of exact exchange falls from 100% at short range to 14% at long range, which is the inverse of the crystal's electronic permittivity, and is half way between at 0.4 Å.", "This hybrid lacks a form that a semilocal search found. At a charge of −4 a lower form was found that couldn't be counted, so its energy and levels aren't settled.", "At each structure's end our DFT code searched for a lower electronic state, with the net spin free. The atoms were held in that search, so it can miss a state that is lower only once they have moved. For the states that count it found none more than 0.03 eV lower.", "With r²SCAN+rVV10, VASP also relaxed the states that are stable or nearly so in a larger supercell, of 96 atoms whose images lie 15.1 Å apart, and corrected them likewise. That changed their energies by +0.07 eV at +2, +0.02 eV at +1, +0.02 eV at 0, +0.05 eV at −1, +0.04 eV at −2, +0.10 eV at −3 and +0.22 eV at −4. DD-RSH-CAM wasn't run in that cell, and its energies at those charges are given the same changes. Any other charge takes the change of the nearest one that was repeated.", "As the Fermi level rises through the gap, the defect's charge seems to go from +2 to +1, then 0, then −2, then −4. (+2/+1) lies 0.40 eV above the valence-band top and 2.45 eV below the conduction-band bottom. (+1/0) lies 1.02 eV above the valence-band top and 1.83 eV below the conduction-band bottom. (0/−2) lies 2.16 eV above the valence-band top and 0.69 eV below the conduction-band bottom. It takes more than one electron at once (negative U), and there the charge −1 lies 0.17 eV higher. (−2/−4) isn't settled, and came out 2.77 eV above the valence-band top and 0.08 eV below the conduction-band bottom. It takes more than one electron at once (negative U), and there the charge −3 lies 0.11 eV higher.", "Counting from the valence-band top, the study from r²SCAN+rVV10's energies, in HSE06's gap of 2.4 eV, has (+2/+1) at 0.36 eV; (+1/0) at 0.62 eV; (0/−2) at 1.77 eV. That puts (+2/+1) 2.02 eV, (+1/0) 1.75 eV and (0/−2) 0.60 eV below HSE06's conduction-band bottom.", "At a charge of +2, it has 4 Se at 2.45 Å. At a charge of +1, with one unpaired electron and 61% of the atoms' spin on one Pt, it has 4 Se at 2.49 to 2.52 Å. At a charge of 0, it has 3 Se at 2.38 to 2.75 Å and 1 Ge at 2.41 Å, and one Se atom has moved 0.9 Å away from it. At a charge of −2, it has 1 Ge at 2.39 Å and 3 Se at 2.40 to 2.51 Å, and 2 Se atoms have moved 0.9 Å off their sites. At a charge of −4, it has 1 Ge at 2.38 Å and 3 Se at 2.40 to 2.50 Å, and 2 Se atoms have moved 1.0 to 1.1 Å off their sites.", "The defect's own relaxation in DD-RSH-CAM gained 0.14 eV at +4, 0.06 eV at +3, 0.02 eV at +2, 0.02 eV at +1, 0.03 eV at 0, 0.02 eV at −1, 0.03 eV at −2, 0.02 eV at −3 and 0.03 eV at −4.", "At a charge of +1 the defect can capture an electron from the conduction-band bottom, which frees 1.83 eV. Its luminescence isn't settled, since in one parabola the forces would account for under half of the relaxation within the cell (as where a bond forms or breaks, or more rarely where one k-point sets the two states' unlike orientations apart in energy). The atoms then move, by 21.4 amu^½ Å in mass-weighted distance. Any error in DD-RSH-CAM's gap passes into these energies.", "At a charge of −2 and −4 at least one starting structure didn't settle, or moved atoms too far out for this cell, and is left out. Where Pt has a partly filled d or f shell, its levels are less sure, since its starting structures and spins come from semilocal functionals, and a hybrid too can misplace such a shell. At a charge of −4 even the tetrahedra far from the defect turn, though they keep their bonds, so the energy there depends more than usual on the cell's size. At a charge of −4 the search's last stage found a form 0.2 eV lower in PBEsol. It isn't counted, since it moved atoms too far out for this cell, may have distorted the crystal as a whole, or didn't settle in r²SCAN+rVV10, so such a state isn't ruled out, and the energy and levels at that charge may be off by as much. That near the conduction-band bottom, and at so high a charge, (−2/−4) may not lie in the gap at all, given the error of the correction for the cell's size."]}, "run_times": ["HSE06 single point, with a search for lower states, in our DFT code, 2 runs (48 to 49 atoms): 96 to 215 s each on 8 vCPUs (AMD EPYC).", "HSE06 relaxation, with a search for lower states, in our DFT code, 11 runs (48 to 49 atoms): 263 to 2,002 s each on 8 vCPUs (AMD EPYC, Intel Xeon).", "HSE06 band edges of the host in our DFT code, 2 runs (6 atoms): 14 to 20 s each on 16 vCPUs (AMD EPYC).", "HSE06 relaxation of the host's own cell in our DFT code (6 atoms): 11 s on 8 vCPUs (AMD EPYC).", "DD-RSH-CAM single point, with a search for lower states, in our DFT code, 2 runs (48 to 49 atoms): 160 to 403 s each on 8 vCPUs (AMD EPYC).", "DD-RSH-CAM relaxation, with a search for lower states, in our DFT code, 11 runs (48 to 49 atoms): 378 to 2,631 s each on 8 vCPUs (AMD EPYC, Intel Xeon).", "DD-RSH-CAM band edges of the host in our DFT code, 2 runs (6 atoms): 26 to 28 s each on 16 vCPUs (AMD EPYC).", "DD-RSH-CAM relaxation of the host's own cell in our DFT code (6 atoms): 17 s on 8 vCPUs (AMD EPYC).", "HSE06 single point of a reference in our DFT code (1 atoms): 9 s on 8 vCPUs (AMD EPYC).", "r²SCAN+rVV10 single point, with a search for lower states, in our DFT code, 5 runs (48 to 49 atoms): 58 to 312 s each on 8 vCPUs (AMD EPYC, Intel Xeon).", "r²SCAN+rVV10 single point of a reference in our DFT code (1 atoms): 4 s on 8 vCPUs (AMD EPYC).", "G₀W₀ of the host in our DFT code (6 atoms): 13 s on 16 vCPUs (AMD EPYC).", "G₀W₀ of a doped supercell in our DFT code, 2 runs (49 atoms): 230 to 324 s each on 16 vCPUs (Intel Xeon)."]}